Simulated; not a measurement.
{"formula": "BaNi2Si2", "space_group": "I4/mmm", "property": "electric field gradients and quadrupole couplings", "method": {"name": "r²SCAN", "program": "our DFT code", "known_error": "In our tests on 74 crystals, 83 quadrupole couplings of various elements lay typically 10% from the measured ones, and within 25% four times in five, though small ones can be far off."}, "notes": ["The gradients are for atoms at rest. Vzz is the tensor's principal value of largest size. A coupling is the size of eQVzz/h, for the isotope's tabulated quadrupole moment Q (Stone, IAEA, INDC(NDS)-0833, 2021).", "The gradient at Ni is less sure than the known error says. In our repeats of gradients over 0.3 × 10²¹ V/m² that passed our other checks, our DFT code's and VASP's sizes differed by over a quarter at 17 of 48 sites of Ni and 12 of 44 of Ir, against 4% of all others."], "caution": "Some of these results are doubtful; see the notes after them.", "values": {"sites": {"Ba": {"Vzz_1e21_V_per_m2": -10.4, "asymmetry": 0.0, "Vzz_axis": "along c (towards a neighbouring Si)", "isotope": "137Ba", "quadrupole_coupling_size_MHz": 59.3, "highest_NQR_line_MHz": 29.6}, "Ni": {"Vzz_1e21_V_per_m2": 0.92, "asymmetry": 0.0, "isotope": "61Ni", "quadrupole_coupling_size_MHz": 3.61, "highest_NQR_line_MHz": 1.8}, "Si": {"Vzz_1e21_V_per_m2": 3.02, "asymmetry": 0.0}}}, "structure": {"cell": {"a": 4.075, "c": 11.721}, "sites": [["Ba", "2a", 0, 0, 0], ["Ni", "4d", 0, 0.5, 0.25], ["Si", "4e", 0, 0, 0.3328]], "relaxed_in": "r²SCAN", "starting_structure": "a calculated one from the Alexandria database"}, "ground_state": {"method": "r²SCAN", "program": "our DFT code", "energy_above_hull_meV_per_atom": 77, "magnetic_order": "none"}, "notes_on_the_results": {"notes": ["At Ni and Si, a coarser mesh of k-points may change the gradient by up to a quarter, or by 0.04 × 10²¹ V/m² where it is small.", "The remaining notes are on the crystal's structure and ground state.", "The crystal lies 77 meV per atom above another structure of this formula, a measured one (COD 7221340) in space group Cmcm."]}, "run_times": {"this_property": ["Our DFT code, r²SCAN single point with electric field gradients, 2 runs (5 atoms): 19 s (1,944 k-points) and 52 s (4,000 k-points) on 4 vCPUs (Intel Xeon)."]}}